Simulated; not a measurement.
{"formula": "Y2NiCu", "space_group": "Amm2", "property": "surface energy and work function", "of": {"face": "(0 1 1)", "terminations": ["Y, with Ni at 1.03 Å beneath it as cut", "Y, with Cu at 1.03 Å beneath it as cut"]}, "method": {"name": "r²SCAN on a slab", "program": "dft", "known_error": "In our r²SCAN tests, work functions were 0.2 eV too low on average and up to 0.7 (37 faces of 16 crystals), and five elements' mean surface energies within 21% of measurement; compounds' are untested."}, "notes": ["The slab has no spin, so any moment that Ni would take up at the face is left out.", "The surface stress is rough: in our test on one face of a metal, it went from 0.8 to 1.9 N/m with the mesh and the thickness.", "The slab's two sides differ, so its energy and stress are their means, and any pair of numbers is in the order of the terminations.", "The slab is bare and stoichiometric. A learned potential (PET-OMat) chose its cut and starting positions, from which r²SCAN relaxed it, with its middle held. A reconstruction may have been missed, and no other thickness was tried."], "caution": "The crystal's structure or ground state is in some doubt; see the notes after the results.", "values": {"mean_surface_energy_J_per_m2": 1.38, "work_function_eV": [2.59, 2.6], "mean_tensile_surface_stress_averaged_over_directions_N_per_m": 1.7, "outer_atoms_move_out_from_slab_middle_A": [{"Y": -0.14}, {"Y": -0.2}]}, "structure": {"cell": {"a": 4.345, "b": 3.752, "c": 10.182}, "sites": [["Y", "2a", 0, 0, 0], ["Y", "2b", 0.5, 0, 0.2774], ["Ni", "2a", 0, 0, 0.7085], ["Cu", "2b", 0.5, 0, 0.569]], "relaxed_in": "r²SCAN", "starting_structure": "a guess, made by putting other elements into another crystal's structure, and relaxing or resizing it with learned potentials", "slab": {"atoms": 16, "thickness_A": 14.1, "surface_cell": {"a": 4.35, "b": 5.43, "gamma": 90.0}}}, "ground_state": {"method": "r²SCAN", "program": "dft", "energy_above_hull_meV_per_atom": 5, "magnetic_order": "none"}, "notes_on_the_results": {"notes": ["The cut breaks 17.0 Y–Y (3.56 to 3.66 Å), 12.7 Y–Cu (2.83 to 2.96 Å) and 12.7 Y–Ni (2.83 to 2.95 Å) bonds per nm², for the two new faces together.", "Another cut of this face gives 1.4 J/m², as the mean of its two sides.", "The remaining notes are on the crystal's structure and ground state.", "Learned potentials relaxed some other structures of this formula and put them higher, and DFT didn't calculate them, so one may still be lower."]}, "run_times": {"this_property": ["The learned potential PET-OMat, first guess at the structure, which DFT may not use (4 atoms): 10 s on 4 vCPUs (AMD EPYC).", "The learned potential PET-OMat, screening and relaxations of candidate slabs, 3 runs (at most 112 atoms): from 26 s (1 face) to 2.2 min (12 faces) on 16 vCPUs, summing to 3.1 min.", "r²SCAN relaxation in a fixed cell, 4 runs (cell with vacuum): from 26 s (12 atoms, 90 k-points, 4 steps) to 2.8 min (32 atoms, 36 k-points, 5 steps) on 16 vCPUs (Intel Xeon), summing to 5.1 min.", "r²SCAN single point, 5 runs: from 21 s (16 atoms, 130 k-points, cell with vacuum) to 2.0 min (32 atoms, 65 k-points, cell with vacuum) on 16 vCPUs, summing to 4.9 min.", "r²SCAN single point, 3 runs (4 atoms): from 34 s (15×15×15 k-mesh) to 40 s (2,535 k-points) on 4 vCPUs (AMD EPYC), summing to 1.9 min.", "Together these used 3.6 vCPU-hours.", "These runs were for 4 cuts of its faces together."]}}